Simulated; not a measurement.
{"formula": "OsS2", "space_group": "Pa-3", "property": "Seebeck coefficient against doping and temperature", "of": {"carriers": "holes"}, "method": {"name": "Boltzmann equation at a constant relaxation time, on HSE06's bands with spin–orbit coupling, as our own script fitted them to its levels and r²SCAN's", "program": "The DFT code and BoltzTraP2 26.3.1", "known_error": "In our tests on five undoped semimetals at 300 K, it had the wrong sign in two, and missed the measured coefficients by 8 to 79 μV/K, while it gave another, Fe₂VAl, a false gap of about 1 eV. In later tests with the DFT code on ScAs and WSi₂, whose bands overlap by over 1 eV, it had the right signs, and missed their small coefficients by up to 7 μV/K. In our tests on 16 doped crystals with gaps under 1 eV in r²SCAN, it missed 66 measured coefficients by 20 μV/K in the median, and nine in ten by under 70."}, "notes": ["BoltzTraP2 interpolated the bands from 76 k-points that symmetry leaves distinct, and misses further points near the edges by about 3 meV.", "Each mass is that of one parabolic band with as many holes and the same conductivity or Seebeck coefficient. Those are of the holes alone, and count the undoped crystal's own among them.", "While one sign of carrier conducts, the coefficient depends on how the relaxation time changes with energy, and not on its length. The second set of values has scattering in proportion to the density of states, which in doped crystals missed measurements by more, nearly always falling short, and sometimes had the wrong sign.", "Doping only moves the Fermi level in the static crystal's bands, which is crude at 10²¹ per cm³. Phonon drag and polarons are left out, and whether the crystal can be so doped or so heated isn't calculated.", "The remaining notes are on the crystal's structure and ground state.", "The ground state's two gaps alone don't show whether spin–orbit coupling has inverted the bands."], "caution": "Some of these results are doubtful; see the notes after them.", "structure": {"cell": {"a": 5.639}, "sites": [["Os", "4a", 0, 0, 0], ["S", "8c", 0.385, 0.385, 0.385]], "relaxed_in": "r²SCAN", "starting_structure": "a measured one from the Crystallography Open Database"}, "values": {"net_doping_per_cm3": [1e+18, 1e+19, 1e+20, 1e+21], "seebeck_coefficient_microvolt_per_K": {"300 K": [677, 479, 284, 118], "600 K": [462, 584, 392, 206], "900 K": [-285, 108, 437, 256]}, "seebeck_coefficient_with_scattering_by_density_of_states_microvolt_per_K": {"300 K": [613, 415, 220, 47], "600 K": [-612, 262, 319, 139], "900 K": [-342, -429, -88, 190]}, "conductivity_over_relaxation_time_1e18_per_ohm_m_s": {"300 K": [0.016, 0.15, 1.5, 11], "600 K": [0.012, 0.094, 0.92, 8.1], "900 K": [0.24, 0.14, 0.72, 6.7]}, "undoped_seebeck_coefficient_microvolt_per_K": {"600 K": -438, "900 K": -302}, "undoped_seebeck_coefficient_with_scattering_by_density_of_states_microvolt_per_K": {"600 K": -515, "900 K": -328}, "undoped_conductivity_over_relaxation_time_1e18_per_ohm_m_s": {"600 K": 0.018, "900 K": 0.28}, "undoped_carriers_of_each_sign_per_cm3": {"600 K": 1.6e+17, "900 K": 2.7e+18}, "fermi_level_below_the_valence_band_top_eV": {"300 K": [-0.14, -0.09, -0.02, 0.06], "600 K": [-0.36, -0.24, -0.12, 0.01], "900 K": [-0.5, -0.41, -0.24, -0.05]}, "conductivity_mass_in_electron_masses": {"300 K": [1.8, 1.8, 1.9, 2.5], "600 K": [3.0, 3.0, 3.1, 3.5], "900 K": [3.9, 3.9, 4.0, 4.2]}, "seebeck_mass_in_electron_masses": {"300 K": [4.1, 4.1, 4.2, 4.4], "600 K": [4.8, 4.9, 4.9, 5.1], "900 K": [5.1, 5.1, 5.1, 5.1]}, "highest_power_factor_over_relaxation_time_1e10_W_per_m_K2_s": {"300 K": 17, "600 K": 34, "900 K": 44}, "doping_at_that_power_factor_per_cm3": {"300 K": 5e+20, "600 K": 1e+21, "900 K": 1e+21}, "seebeck_coefficient_at_that_power_factor_microvolt_per_K": {"300 K": 161, "600 K": 206, "900 K": 256}, "gap_of_these_bands_eV": 0.67}, "ground_state": {"method": "r²SCAN", "program": "dft", "energy_above_hull_meV_per_atom": 0, "magnetic_order": "none"}, "notes_on_the_results": {"notes": ["The bands are r²SCAN's, corrected by a fit to HSE06's own levels at 34 k-points. Near the edges the fit misses a point that is left out of it by about 6 meV, on average.", "The bands have a gap of 0.67 eV, against a gap of 0.07 eV in r²SCAN with spin–orbit coupling. HSE06 was made self-consistent on a thin k-mesh, which can widen a narrow gap by about 0.05 eV.", "Within 0.3 eV of their top, the valence bands have maxima at a point near k = (0.43, 0, 0) (3 valleys), at Γ (one valley, 0.08 eV lower), at a point near k = (0.39, 0, 0) (6 valleys, 0.29 eV lower) and at Γ (one valley, shared by 2 bands, 0.30 eV lower). Here k is in the reciprocal axes of the conventional cell. Valleys with a barrier of under 15 meV between them count as one.", "The undoped crystal's own electrons and holes change the coefficient by 10 μV/K or more up to 10¹⁸ per cm³ at 600 K and up to 10²⁰ at 900 K, and the second set's often at heavier doping and lower temperature too. Those values, of which some even have their sign reversed, hang on the gap, and on giving electrons and holes the same relaxation time.", "The undoped values hang on the gap, and the coefficient above all on the assumption that electrons and holes have the same relaxation time. At 300 K the gap is too wide for the sums to give them.", "The highest power factor is sought among the dopings of 10¹⁷ to 10²¹ per cm³ that give the coefficient the carriers' own sign, and leave the Fermi level within 0.5 eV of the gap. At 600 and 900 K it is still rising at one of those limits.", "The remaining notes are on the crystal's structure and ground state.", "Learned potentials relaxed some other structures of this formula and put them higher, and DFT didn't calculate them, so one may still be lower.", "In r²SCAN, a gap as narrow as this crystal's is often half the real one, or less."]}, "run_times": {"this_property": ["r²SCAN+SOC single point with band energies, 4 runs (12 atoms, 5×5×5 k-mesh): from 5 s (bands at 20 k-points) to 15 s (bands at 84 k-points) on 16 vCPUs (AMD EPYC), summing to 35 s.", "Gaussian-process model of a hybrid's correction to the bands, 3 runs: 1 s each on 4 vCPUs (AMD EPYC), summing to 3 s.", "HSE06+SOC single point with band energies, 2 runs (12 atoms, 3×3×3 k-mesh, light settings): 53 s (bands at 12 k-points) and 65 s (bands at 18 k-points) on 16 vCPUs.", "BoltzTraP2, band interpolation and Boltzmann transport (12 atoms, 9 bands, 76 irreducible k-points): 5 s on 4 vCPUs (AMD EPYC).", "BoltzTraP2, band interpolation and search for valleys (12 atoms, 9 bands, 76 irreducible k-points): 3 s on 4 vCPUs (AMD EPYC).", "Together these used 42 vCPU-minutes."]}}